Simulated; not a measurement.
{"formula": "Y2Au3Si", "space_group": "Pmm2", "property": "relaxed structure and formation energy", "method": {"name": "r²SCAN", "program": "our DFT code", "known_error": "On alloys and other crystals with few anions or none in our tests, it missed measured formation enthalpies by 0.05 eV per atom and volumes by 1.5% on average. Its competing phases and elements may have used any of our builds. Put on one zero, their energies agreed within 0.13 meV per atom in nine of ten, but about one magnetic run in fifty ended in another state."}, "notes": ["A learned potential took the relaxation's first steps, and DFT finished it. No distortion of lower symmetry was looked for, except any that an order of spins or orbitals brings, so the crystal may be unstable against one.", "The values with spin–orbit coupling rest on a further run, with no atom moved. All the others leave it out. In our tests on six compounds, our DFT code and VASP differed by 0.01 eV per atom on average in the coupling's effect on the formation energy.", "The hull is built from a list of measured and predicted phases of these elements, in the same method. Most of those were relaxed by a learned potential and then loosely by DFT, which in a few left the potential's cell as it was.", "In our tests the cohesive energies of 22 transition metals missed by 0.4 eV per atom on average, and a compound carries its elements' errors in proportion.", "The states at the Fermi level are averaged over about 0.1 eV.", "A label such as Y1 counts that element's sites, in the structure's order.", "The formation energy is relative to hcp Y (ferromagnetic in r²SCAN, unlike the real metal; the moments lower that metal by about 40 meV per Y atom), fcc Au and diamond Si.", "Our list of phases has no other structure of this formula, so none was compared."], "structure": {"cell": {"a": 3.575, "b": 4.391, "c": 7.994}, "sites": [["Y", "1a", 0, 0, 0], ["Y", "1b", 0, 0.5, 0.4966], ["Au", "1c", 0.5, 0, 0.34], ["Au", "1c", 0.5, 0, 0.6824], ["Au", "1d", 0.5, 0.5, 0.138], ["Si", "1d", 0.5, 0.5, 0.8255]], "relaxed_in": "r²SCAN", "before_relaxation": {"source": "a calculated one from the Alexandria database", "space_group": "Pmm2", "cell": {"a": 3.522, "b": 4.472, "c": 8.061}, "sites": [["Y", "1a", 0, 0, 0], ["Y", "1b", 0, 0.5, 0.4914], ["Au", "1c", 0.5, 0, 0.3372], ["Au", "1c", 0.5, 0, 0.6809], ["Au", "1d", 0.5, 0.5, 0.138], ["Si", "1d", 0.5, 0.5, 0.8242]]}}, "values": {"formation_energy_eV_per_atom": -0.868, "energy_above_hull_meV_per_atom": 50, "cohesive_energy_eV_per_atom": 4.73, "band_gap_eV": 0.0, "states_at_fermi_level_per_eV_per_atom": 0.4, "unenhanced_sommerfeld_coefficient_mJ_per_K2_per_mol_of_atoms": 0.95, "density_g_per_cm3": 10.54, "volume_Å3_per_atom": 20.92, "magnetic_order": "none", "formation_energy_with_spin_orbit_eV_per_atom": -0.901, "band_gap_with_spin_orbit_eV": 0.0, "states_at_fermi_level_with_spin_orbit_per_eV_per_atom": 0.39, "dimensions_of_bonding": 3, "is_polar": true, "nearest_neighbours_Å": {"Au–Si": 2.48, "Au–Au": 2.73, "Y–Au": 3.04}, "neighbours": {"Y1": "8 Au (4 at 3.04, 2 at 3.11 and 2 at 3.25 Å), 4 Si at 3.16 Å and 2 Y at 3.58 Å", "Y2": "10 Au (4 at 3.10, 4 at 3.20 and 2 at 3.38 Å), 2 Si at 3.18 Å and 2 Y at 3.58 Å", "Au1": "3 Au (2 at 2.73 and 1 at 2.74 Å) and 6 Y (4 at 3.10 and 2 at 3.25 Å)", "Au2": "2 Si at 2.48 Å (125° apart), 1 Au at 2.74 Å and 6 Y (2 at 3.11 and 4 at 3.20 Å)", "Au3": "1 Si at 2.50 Å, 2 Au at 2.73 Å and 6 Y (4 at 3.04 and 2 at 3.38 Å)", "Si": "3 Au (2 at 2.48 and 1 at 2.50 Å) and 6 Y (4 at 3.16 and 2 at 3.18 Å)"}, "shortest_distances_of_other_pairs_Å": {"Si–Si": 3.58}, "lowest_mixture_of_other_formulas": [{"formula": "YAu2", "space_group": "I4/mmm", "share_of_atoms": 0.5, "formation_energy_eV_per_atom": -0.919, "structure_is_from": "the Materials Project"}, {"formula": "YAuSi", "space_group": "P6_3mc", "share_of_atoms": 0.5, "formation_energy_eV_per_atom": -0.918, "structure_is_from": "the Materials Project"}], "energy_above_that_mixture_meV_per_atom": 50}, "notes_on_the_results": {"notes": ["No lower state came from starting with parallel spins."]}, "run_times": {"relaxation_and_ground_state": ["The learned potential PET-MAD, first guess at the structure, which DFT may not use (6 atoms): 10 s on 4 vCPUs (AMD EPYC).", "Our DFT code, r²SCAN single point, 5 runs (6 atoms): from 7 s (252 k-points, light settings) to 15 s (252 k-points, spin-polarised, light settings) on 4 vCPUs (AMD EPYC), summing to 59 s.", "Our DFT code, r²SCAN relaxation (6 atoms, 336 k-points, 6 steps): 16 s on 4 vCPUs (AMD EPYC).", "Our DFT code, r²SCAN single point with band energies (6 atoms, 360 k-points, bands at 296 k-points): 10 s on 16 vCPUs (AMD EPYC).", "Our DFT code, r²SCAN single point with density of states (6 atoms, 160 k-points, 1,280-point k-mesh for the density of states): 29 s on 4 vCPUs (Intel Xeon).", "Our DFT code, r²SCAN+SOC single point with density of states (6 atoms, 160 k-points, 1,280-point k-mesh for the density of states): 17 s on 16 vCPUs (AMD EPYC).", "Together these used 15 vCPU-minutes."]}}